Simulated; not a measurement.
{"formula": "Ca2Tl2N", "space_group": "P-3m1", "property": "electric field gradients and quadrupole couplings", "method": {"name": "r²SCAN", "program": "dft", "known_error": "In our tests on 74 crystals, 83 quadrupole couplings of various elements lay typically 10% from the measured ones, and within 25% four times in five, though small ones can be far off."}, "notes": ["The gradients are for atoms at rest. Vzz is the tensor's principal value of largest size. A coupling is the size of eQVzz/h, for the isotope's tabulated quadrupole moment Q (Stone, IAEA, INDC(NDS)-0833, 2021).", "Spin–orbit coupling is left out, which can move the gradients at and beside Tl. In our tests it moved some heavy elements' by next to nothing, and Bi's in Bi₂Se₃ by over half.", "We haven't compared a gradient at Tl with measurement, so the known error doesn't cover it."], "caution": "Some of these results are doubtful; see the notes after them.", "values": {"sites": {"Ca": {"Vzz_1e21_V_per_m2": 1.63, "asymmetry": 0.0, "isotope": "43Ca", "quadrupole_coupling_size_MHz": 1.61, "highest_NQR_line_MHz": 0.345}, "Tl": {"Vzz_1e21_V_per_m2": -26.6, "asymmetry": 0.0}, "N": {"Vzz_1e21_V_per_m2": 1.48, "asymmetry": 0.0, "Vzz_axis": "along c", "isotope": "14N", "quadrupole_coupling_size_MHz": 0.732, "highest_NQR_line_MHz": 0.549}}}, "structure": {"cell": {"a": 3.561, "c": 10.757}, "sites": [["Ca", "2d", "1/3", "2/3", 0.1158], ["Tl", "2d", "1/3", "2/3", 0.6219], ["N", "1a", 0, 0, 0]], "relaxed_in": "r²SCAN", "starting_structure": "a calculated one from the Alexandria database"}, "ground_state": {"method": "r²SCAN", "program": "dft", "energy_above_hull_meV_per_atom": 0, "magnetic_order": "none"}, "notes_on_the_results": {"notes": ["By Löwdin's projections, N's p orbital along the axis of Vzz holds 1.42 electrons, and the two across it 1.45 each on average. These counts move charge from anions to cations, so they compare only between sites with like neighbours, and to about 0.03 electron. In our tests an imbalance of under 0.2 electron followed the gradient poorly.", "At Ca and Tl, a coarser mesh of k-points may change the gradient by up to a quarter, or by 0.04 × 10²¹ V/m² where it is small.", "The remaining notes are on the crystal's structure and ground state.", "Spin–orbit coupling takes the ground state's density of states at the Fermi level from 0.30 to 0.18 per eV per atom."]}, "run_times": {"this_property": ["r²SCAN single point with electric field gradients (5 atoms, 3,888 k-points): 18 s on 16 vCPUs (Intel Xeon).", "r²SCAN single point with electric field gradients (5 atoms, 1,800 k-points): 30 s on 4 vCPUs (Intel Xeon).", "r²SCAN single point (5 atoms, 960 k-points): 21 s on 4 vCPUs (Intel Xeon).", "Together these used 8.2 vCPU-minutes."]}}